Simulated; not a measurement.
{"formula": "ScSi", "space_group": "Cmcm", "property": "optical response and colour of a metal", "method": {"name": "r²SCAN", "program": "dft", "known_error": "In our tests on 21 metals, its reflectance near 633 nm missed the measured one by 4 percentage points in the median, but by 19 to 28 in copper, TiN and AuAl₂, and in an earlier test by 38 in VN."}, "notes": ["The spectrum is that of independent particles, without local fields or spin–orbit coupling. The free electrons' damping isn't calculated, but taken as 0.1 eV. The transitions between bands are smeared by 0.1 eV, and their lifetimes, which would smooth peaks and dips, are left out.", "A reflectance is a flat surface's at normal incidence, and the colour is that of its mirror reflection in daylight. They and ε are means over polarisations. The film is free-standing and has that mean ε, and the sunlight is AM1.5G. The sphere is far smaller than the wavelength, and a value for a range is a mean over photon energy.", "The lowest plasmon is taken as the first energy at which ε₁ rises through zero with an ε₂ under 2, or under 5 if that zero is sharp. The strongest peak of energy loss can lie far higher. Over 8 eV ε₁ often grazes zero, so the plasmon can be many eV wide, and another zero could have counted. Its energy hasn't been tested against measurement.", "The remaining notes are on the crystal's structure and ground state.", "A crystal with this formula and space group has been made, but this one began from another, predicted structure, and needn't have the same arrangement of atoms."], "caution": "The crystal's structure or ground state is in some doubt; see the notes after the results.", "structure": {"cell": {"a": 4.037, "b": 11.985, "c": 5.994}, "sites": [["Sc", "4c", 0, 0.0479, 0.25], ["Sc", "4c", 0, 0.7771, 0.25], ["Si", "8f", 0, 0.3996, 0.0491]], "relaxed_in": "r²SCAN", "starting_structure": "a calculated one from the Alexandria database"}, "values": {"unscreened_plasma_energy_of_free_electrons_eV": 3.31, "least_unscreened_plasma_energy_over_polarisations_eV": 2.81, "polarisation_of_plasmon_and_onset": "along c", "lowest_plasmon_eV": 16.16, "interband_onset_eV": null, "reflectance_percent": {"450 nm": 45, "550 nm": 44, "633 nm": 42, "650 nm": 42}, "permittivity_at_633_nm": {"ε1": 6.0, "ε2": 13}, "interband_ε2": {"0.5 eV": 63, "0.75 eV": 36, "1 eV": 21, "1.25 eV": 19, "1.5 eV": 16, "2 eV": 13, "3 eV": 14, "5 eV": 11}, "colour_CIELAB": {"L*": 72, "a*": -2, "b*": -1, "C*": 2}, "sunlight_absorbed_by_an_opaque_piece_percent": 50, "daylight_through_a_10_nm_film_percent": 30, "width_of_hyperbolic_range_eV": 0.0, "absorption_of_a_small_sphere_in_water_um2_per_um3": {"400 to 700 nm": 14, "700 to 1350 nm": 7.2}, "mean_interband_ε2_from_800_to_2500_nm": 28}, "ground_state": {"method": "r²SCAN", "program": "dft", "energy_above_hull_meV_per_atom": 36, "magnetic_order": "none"}, "notes_on_the_results": {"notes": ["The free electrons' plasma energy is 3.31 eV (2.8 along a, 3.1 along b and 3.9 along c). The plasmon is given for light polarised along c, where the crystal conducts best. That polarisation's ε₁ first rises through zero at 1.83 eV, but with an ε₂ of 13 that is too damped to count as a plasmon. The lowest zero that is sharp, or has little loss, is the plasmon at 16.16 eV.", "Up to 8 eV, the mean ε₂ of the transitions between bands has a local peak of 15 at 2.4 eV. For light polarised along c, the ε₂ of the transitions between bands is already over 1 at 0.3 eV, the lowest energy that is looked at, so no onset is given. A clear window, in which it stays under 1 just above the plasmon, is looked for only where the plasmon lies under 5 eV.", "At 633 nm, depending on the polarisation, it reflects 42% along a, 41% along b and 44% along c, a contrast of 3 points.", "The absorption of a small sphere of it in water has no strong, clear peak between 0.5 and 5 eV, but rises to 44 μm² per μm³ by 5 eV. The sphere's plasmon needs ε₁ near −3.5 and a small ε₂.", "From 0.64 eV to 1.82 eV, ε₁ is negative for one polarisation and positive for another, and that is the widest of several such stretches. But to count as hyperbolic it has to be larger in size than ε₂ in both, and no such range is 0.05 eV wide. Within that stretch it comes nearest at 0.94 eV, where ε is 11 + 21i along a, −11 + 29i along b and −25 + 23i along c.", "The remaining notes are on the crystal's structure and ground state.", "The crystal lies 36 meV per atom above another structure of this formula, one from the Materials Project in space group Cmcm too but with its atoms arranged differently."]}, "run_times": {"this_property": ["r²SCAN single point with independent-particle optics (8 atoms, 432 k-points, 63 empty bands, k·p interpolation between the k-points): 10 min on 4 vCPUs (AMD EPYC)."]}}